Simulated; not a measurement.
{"formula": "CrReO4", "space_group": "C2/m", "property": "altermagnetism and spin splitting", "method": {"name": "r²SCAN+U (U = 1 eV on Cr)", "program": "dft", "known_error": "Its classing of a given order agreed with a second analysis for all 137 antiferromagnets in our tests, so it is as sure as the calculated order and structure."}, "notes": ["These values belong to the calculated collinear order, which may well not be the real one, and another order would have others.", "In the calculated order, spins are opposed in half of the Cr–Cr pairs at 2.85 Å. The real crystal's pattern can be another.", "The values leave out spin–orbit coupling.", "The remaining notes are on the crystal's structure and ground state.", "A non-collinear magnetic order, of which none was calculated, may be lower.", "The magnetic orders were compared without spin–orbit coupling, which is strong on Re, and can change which is lowest.", "r²SCAN+U can choose the wrong magnetic order, or give one to a crystal that really has none."], "caution": "The crystal's structure or ground state is in some doubt; see the notes after the results.", "values": {"is_altermagnet": false, "largest_spin_moment_within_a_sphere_μB": 2.34}, "measured": ["Measured: ordered moment 1.91 μB (for Cr, 2 K, neutron powder diffraction)."], "structure": {"cell": {"a": 9.274, "b": 5.685, "c": 4.685, "beta": 92.22}, "sites": [["Cr", "4i", 0.2378, 0, 0.5077], ["Re", "4g", 0, 0.2772, 0], ["O", "4i", 0.094, 0, 0.8123], ["O", "4i", 0.3828, 0, 0.2138], ["O", "8j", 0.145, 0.2609, 0.2987]], "relaxed_in": "r²SCAN+U (U = 1 eV on Cr)", "starting_structure": "a measured one from the Crystallography Open Database"}, "ground_state": {"method": "r²SCAN+U", "program": "dft", "energy_above_hull_meV_per_atom": 0, "magnetic_order": "antiferromagnetic"}, "notes_on_the_results": {"notes": ["It isn't an altermagnet, since a translation takes one spin's atoms to the other's, which makes the two spins' bands the same at every k-point. None of the orders that were searched is one.", "The remaining notes are on the crystal's structure and ground state.", "An atom of Cr has a shortest bond of 1.94 Å, against 1.78 in the starting structure. So it may have ended in a higher spin state than the real crystal's, and then the structure, moments and gap aren't the real one's.", "In its magnetic order, a distortion strains the crystal by up to 0.3% and shifts atoms by up to 0.01 Å, which is averaged out in the structure that is given.", "The crystal comes out as a metal with its U, which suits insulators: a U favours moments, and an order of charges or orbitals that would open a gap can be missed."]}}